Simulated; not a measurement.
{"formula": "C13H11ClO3", "space_group": "P2_1", "property": "band gap", "method": {"name": "HSE06, without phonons or spin–orbit coupling, but for the values that name the coupling", "program": "dft", "known_error": ""}, "notes": ["Coordinates of k are in the reciprocal axes of the conventional cell."], "structure": {"cell": {"a": 5.863, "b": 5.088, "c": 18.035, "beta": 94.36}, "sites": [["C", "2a", 0.0014, 0, 0.3207], ["C", "2a", 0.0147, 0.6554, 0.1294], ["C", "2a", 0.0588, 0.3449, 0.2323], ["C", "2a", 0.0878, 0.8566, 0.0852], ["C", "2a", 0.0909, 0.878, 0.3944], ["C", "2a", 0.1463, 0.2095, 0.2928], ["C", "2a", 0.1541, 0.5531, 0.1897], ["C", "2a", 0.2732, 0.1992, 0.4657], ["C", "2a", 0.3066, 0.9577, 0.1009], ["C", "2a", 0.3744, 0.6608, 0.2033], ["C", "2a", 0.3808, 0.2468, 0.3318], ["C", "2a", 0.4164, 0.098, 0.4048], ["C", "2a", 0.45, 0.8611, 0.1593], ["H", "2a", 0.0222, 0.4332, 0.9607], ["H", "2a", 0.0013, 0.6953, 0.4054], ["H", "2a", 0.1135, 0.7863, 0.7879], ["H", "2a", 0.1551, 0.0739, 0.8829], ["H", "2a", 0.2469, 0.4109, 0.4641], ["H", "2a", 0.3463, 0.1404, 0.5209], ["H", "2a", 0.415, 0.4542, 0.3434], ["H", "2a", 0.3809, 0.4424, 0.8285], ["H", "2a", 0.4021, 0.5834, 0.5776], ["H", "2a", 0.491, 0.593, 0.2483], ["H", "2a", 0.5094, 0.1775, 0.2953], ["O", "2a", 0.0566, 0.0679, 0.4508], ["O", "2a", 0.182, 0.4258, 0.7089], ["O", "2a", 0.3273, 0.834, 0.3958], ["Cl", "2a", 0.4047, 0.2105, 0.0473]], "relaxed_in": "r²SCAN+rVV10", "starting_structure": "a measured one from the Crystallography Open Database"}, "values": {"band_gap_eV": 3.15, "gap_type": "indirect", "valence_top_at": "zone-boundary point k = (0, 0, 0.5)", "conduction_bottom_at": "zone-boundary point k = (0.5, 0.5, 0)", "least_direct_gap_eV": 3.35, "least_direct_gap_at": "zone-boundary point k = (0, 0.5, 0)", "band_gap_with_spin_orbit_eV": 3.15}, "ground_state": {"method": "r²SCAN+rVV10", "program": "dft", "energy_above_hull_meV_per_atom": 268, "band_gap_eV": 2.41, "magnetic_order": "none"}, "notes_on_the_results": {"notes": ["Spin–orbit coupling doesn't change the gap in r²SCAN on this structure, and so is taken not to change HSE06's."]}, "run_times": {"this_property": ["HSE06 single point with band energies (56 atoms, 18 k-points, bands at 7 k-points): 54 s on 16 vCPUs (AMD EPYC).", "r²SCAN single point, 2 runs (56 atoms): 13 s (18 k-points) and 20 s (84 k-points) on 16 vCPUs (AMD EPYC).", "r²SCAN single point with band energies, 3 runs (56 atoms, 18 k-points): from 18 s (bands at 23 k-points) to 25 s (bands at 54 k-points) on 16 vCPUs (AMD EPYC), summing to 63 s.", "r²SCAN+SOC single point with band energies (56 atoms, 18 k-points, with a search for the band edges over many further k-points): 2.0 min on 16 vCPUs (AMD EPYC).", "Together these used 73 vCPU-minutes.", "Of these, the runs added for a study of the band edges with spin–orbit coupling (methods run: r²SCAN, r²SCAN+SOC) used 58 vCPU-minutes.", "A calculation may also rest on runs that weren't added for it."]}}